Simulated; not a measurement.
{"series": "CuH* → Cu* + H*, on the clean faces of conductors", "what_changes": "the face", "about": "These values are gathered from the members' own records, and the series may have further members that aren't given here. A pair of members is compared in the methods that have both. The methods disagree on it if two put it in opposite orders, each by more than any stated margin, and it's otherwise too close to tell if one is within that margin. Signs are counted likewise. A percentage is null where the mean size is within the margin. Agreement between methods doesn't show that they're right.", "quantities": [{"quantity": "the reaction's energy, in eV", "methods_and_checks": ["Plane-wave PAW DFT. rev-vdW-DF2 made the structures and vibrations, from starts that learned potentials proposed, and r²SCAN+rVV10, optB88-vdW and RPBE are single points on those structures. optB88-vdW is close kin to rev-vdW-DF2, so their agreement shows little, and RPBE has no dispersion, so it binds large fragments too weakly. A star marks what is adsorbed. Each fragment is alone in its cell on a clean face, where a film that grows is crowded and rough. Energies are electronic, with no zero-point energy unless they say so. Against 9 binding energies of H, O and small molecules on Ru, Rh and Ir, derived from measurements, the mean absolute error was 0.33 eV (29% of the mean size) in rev-vdW-DF2, 0.49 (43%) in r²SCAN+rVV10, 0.33 (29%) in optB88-vdW and 0.29 (25%) in RPBE. In rev-vdW-DF2, all of them were too strong. RPBE's error is mostly that of NH₃ and two alkanes, which it binds too weakly or not at all. In rev-vdW-DF2, 7 differences between them of over 0.2 eV (0.61 on average) were 25% off, and 100% had the right sign. So rev-vdW-DF2 missed our pass mark (0.2 eV and 25%, with differences under 50% off and 85% right in sign). Trends between faces are barely tested. No measured case had a halogen, a precursor or a large ligand, or was on Mo or a compound. In all 26 whole reactions that were checked against tabulated enthalpies (of metal halides, carbonyls and RuO₄), all four methods put the way from the gaseous precursor to the film too far uphill, by a mean 1.6 to 1.9 eV a molecule (47% to 57% of the mean size). Their spread doesn't show this error, and how it's shared among the steps is unknown."], "members": [{"member": "Cu(111)", "rev-vdW-DF2": -0.23, "r²SCAN+rVV10": -0.21, "optB88-vdW": -0.26, "RPBE": -0.27}, {"member": "η₂-CuAl(001)", "rev-vdW-DF2": 0.53, "r²SCAN+rVV10": 0.74, "optB88-vdW": 0.46, "RPBE": 0.53}, {"member": "θ-CuAl₂(001)", "note": "Cu* moves distant atoms of the slab by up to 0.63 Å, so its energy may include a change of the face itself.", "rev-vdW-DF2": 0.24, "r²SCAN+rVV10": 0.16, "optB88-vdW": 0.17, "RPBE": 0.32}, {"member": "θ-CuAl₂(101)", "rev-vdW-DF2": -0.14, "r²SCAN+rVV10": -0.22, "optB88-vdW": -0.15, "RPBE": -0.19}], "agreement": {"margin": 0.05, "all methods but RPBE": {"on_each_member's_sign": {"agree": 4, "disagree": 0}, "on_each_pair's_order": {"agree": 5, "disagree": 0, "too_close_to_tell": 1}}, "all methods": {"on_each_member's_sign": {"agree": 4, "disagree": 0}, "on_each_pair's_order": {"agree": 5, "disagree": 0, "too_close_to_tell": 1}}, "r²SCAN+rVV10 against rev-vdW-DF2": {"on_each_member's_sign": {"agree": 4, "disagree": 0}, "on_each_pair's_order": {"agree": 5, "disagree": 0, "too_close_to_tell": 1}, "mean_difference": 0.0175, "mean_absolute_difference_as_percent_of_the_mean_size": 34.2, "mean_absolute_difference_in_changes_between_members_as_percent_of_their_mean_size": 36.5}, "optB88-vdW against rev-vdW-DF2": {"on_each_member's_sign": {"agree": 4, "disagree": 0}, "on_each_pair's_order": {"agree": 6, "disagree": 0}, "mean_difference": -0.045, "mean_absolute_difference_as_percent_of_the_mean_size": 15.8, "mean_absolute_difference_in_changes_between_members_as_percent_of_their_mean_size": 8.3}, "RPBE against rev-vdW-DF2": {"on_each_member's_sign": {"agree": 4, "disagree": 0}, "on_each_pair's_order": {"agree": 6, "disagree": 0}, "mean_difference": -0.0025, "mean_absolute_difference_as_percent_of_the_mean_size": 14.9, "mean_absolute_difference_in_changes_between_members_as_percent_of_their_mean_size": 16.2}}}, {"quantity": "the barrier, as the rise from the reactants to the highest of them, the top and the products, in eV", "methods_and_checks": ["Plane-wave PAW DFT. rev-vdW-DF2 made the structures and vibrations, from starts that learned potentials proposed, and r²SCAN+rVV10, optB88-vdW and RPBE are single points on those structures. optB88-vdW is close kin to rev-vdW-DF2, so their agreement shows little, and RPBE has no dispersion, so it binds large fragments too weakly. A star marks what is adsorbed. Each fragment is alone in its cell on a clean face, where a film that grows is crowded and rough. Energies are electronic, with no zero-point energy unless they say so. Against 15 barriers of small molecules on Ru, Rh, Ir and NiAl, derived from measurements (three are those of functionals that match molecular beams, one of them RPBE), the mean absolute error was 0.41 eV (46% of the mean size) in rev-vdW-DF2, 0.50 (55%) in r²SCAN+rVV10, 0.35 (39%) in optB88-vdW and 0.16 (18%) in RPBE. On average rev-vdW-DF2 put the 7 from the gas 0.56 eV (77%) too low, the 5 splittings on the surface 0.29 eV (31%) too low and the 3 recombinations 0.28 eV (22%) too high. In rev-vdW-DF2, 29 differences between them of over 0.2 eV (0.87 on average) were 58% off, and 86% had the right sign. So rev-vdW-DF2 missed our pass mark (0.2 eV and 25%, with differences under 50% off and 85% right in sign). RPBE met it. Trends between faces are barely tested. No measured case had a halogen, a precursor or a large ligand, or was on Mo or a silicide. In all 26 whole reactions that were checked against tabulated enthalpies (of metal halides, carbonyls and RuO₄), all four methods put the way from the gaseous precursor to the film too far uphill, by a mean 1.6 to 1.9 eV a molecule (47% to 57% of the mean size). Their spread doesn't show this error, and how it's shared among the steps is unknown."], "members": [{"member": "Cu(111)", "rev-vdW-DF2": 0.02, "r²SCAN+rVV10": 0.04, "optB88-vdW": 0.02, "RPBE": 0.01}, {"member": "η₂-CuAl(001)", "rev-vdW-DF2": 1.01, "r²SCAN+rVV10": 1.18, "optB88-vdW": 1.02, "RPBE": 1.05}, {"member": "θ-CuAl₂(001)", "note": "Cu* moves distant atoms of the slab by up to 0.63 Å, so its energy may include a change of the face itself. The top moves an atom of the slab by 1.04 Å, so it doesn't simply lie on the face as that was cut. The minimum just after the top lies 0.21 eV below the products apart, so the way back from there is that much higher.", "rev-vdW-DF2": 0.37, "r²SCAN+rVV10": 0.17, "optB88-vdW": 0.34, "RPBE": 0.48}, {"member": "θ-CuAl₂(101)", "rev-vdW-DF2": 0.11, "r²SCAN+rVV10": 0.02, "optB88-vdW": 0.11, "RPBE": 0.08}], "agreement": {"margin": 0.05, "all methods but RPBE": {"on_each_member's_sign": {"agree": 2, "disagree": 0, "too_close_to_tell": 2}, "on_each_pair's_order": {"agree": 5, "disagree": 0, "too_close_to_tell": 1}}, "all methods": {"on_each_member's_sign": {"agree": 2, "disagree": 0, "too_close_to_tell": 2}, "on_each_pair's_order": {"agree": 5, "disagree": 0, "too_close_to_tell": 1}}, "r²SCAN+rVV10 against rev-vdW-DF2": {"on_each_member's_sign": {"agree": 2, "disagree": 0, "too_close_to_tell": 2}, "on_each_pair's_order": {"agree": 5, "disagree": 0, "too_close_to_tell": 1}, "mean_difference": -0.025, "mean_absolute_difference_as_percent_of_the_mean_size": 31.8, "mean_absolute_difference_in_changes_between_members_as_percent_of_their_mean_size": 37.8}, "optB88-vdW against rev-vdW-DF2": {"on_each_member's_sign": {"agree": 3, "disagree": 0, "too_close_to_tell": 1}, "on_each_pair's_order": {"agree": 6, "disagree": 0}, "mean_difference": -0.005, "mean_absolute_difference_as_percent_of_the_mean_size": 2.6, "mean_absolute_difference_in_changes_between_members_as_percent_of_their_mean_size": 3.7}, "RPBE against rev-vdW-DF2": {"on_each_member's_sign": {"agree": 3, "disagree": 0, "too_close_to_tell": 1}, "on_each_pair's_order": {"agree": 6, "disagree": 0}, "mean_difference": 0.0275, "mean_absolute_difference_as_percent_of_the_mean_size": 12.6, "mean_absolute_difference_in_changes_between_members_as_percent_of_their_mean_size": 14.6}}}]}